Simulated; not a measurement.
{"formula": "Rb6PuO6", "space_group": "R-3", "property": "relaxed structure and formation energy", "method": {"name": "r²SCAN", "program": "dft", "known_error": "On compounds of Pa to Cm in our tests, with or without rVV10, it missed over 50 measured formation enthalpies by 0.07 to 0.08 eV per atom and 147 volumes by 2.2% on average."}, "notes": ["A learned potential took the relaxation's first steps, and DFT finished it. No distortion of lower symmetry was looked for, except any that an order of spins or orbitals brings, so the crystal may be unstable against one.", "The values with spin–orbit coupling rest on a further run, with no atom moved and the spins started along c. All the others leave it out. With Pa to Cm we haven't tested the coupling's effect on the formation energy against measurement, and it can differ much between functionals and between programs.", "The hull is built from a list of measured and predicted phases of these elements, in the same method. Most of those were relaxed by a learned potential and then loosely by DFT, which in a few left the potential's cell as it was.", "In our tests the cohesive energies of Th to Cm missed by up to 1 eV per atom.", "The density takes Pu's mass number as 244.", "The formation energy is relative to bcc Rb, distorted δ-Pu (not its usual form, antiferromagnetic in r²SCAN, unlike the real metal) and O₂ molecules.", "Our list of phases has no other structure of this formula, so none was compared.", "A partly filled 5f shell has several states in r²SCAN, and a calculation can end in one that is up to 0.1 eV per atom above the lowest, with another gap and another ranking of the magnetic orders.", "The moments on plutonium are the spins alone, without the orbital moment, which opposes the spin and is usually as large or larger. The real moments on plutonium, and their order, may be quite different, or they may vanish.", "Plutonium has no stable isotope, so this crystal is radioactive.", "r²SCAN can choose the wrong magnetic order, or give one to a crystal that really has none."], "caution": "Some of these results are doubtful; see the notes after them.", "structure": {"cell": {"a": 10.455, "c": 8.869}, "sites": [["Rb", "18f", 0.0475, 0.2549, 0.6666], ["Pu", "3a", 0, 0, 0], ["O", "18f", 0.0342, 0.178, 0.138]], "relaxed_in": "r²SCAN", "before_relaxation": {"source": "a guess, made by putting other elements into another crystal's structure, and relaxing or resizing it with learned potentials", "space_group": "R-3", "cell": {"a": 10.263, "c": 9.233}, "sites": [["Rb", "18f", 0.0466, 0.2489, 0.6704], ["Pu", "3a", 0, 0, 0], ["O", "18f", 0.0351, 0.18, 0.1305]]}}, "values": {"formation_energy_eV_per_atom": -1.909, "energy_above_hull_meV_per_atom": 0, "cohesive_energy_eV_per_atom": 3.81, "band_gap_eV": 0.93, "gap_is_direct": false, "least_direct_gap_eV": 0.97, "density_g_per_cm3": 5.06, "volume_Å3_per_atom": 21.53, "magnetic_order": "ferromagnetic", "kind_of_order_is_decided_in_this_method": false, "net_moment_μB_per_formula_unit": 2.0, "formation_energy_with_spin_orbit_eV_per_atom": -1.946, "band_gap_with_spin_orbit_eV": 1.28, "dimensions_of_bonding": 3, "is_polar": false, "nearest_neighbours_Å": {"Pu–O": 2.1, "Rb–O": 2.73}, "neighbours": {"Rb": "5 O (4 at 2.73 to 2.82 and 1 at 3.24 Å)", "Pu": "6 O at 2.10 Å [PuO₆ octahedron]", "O": "1 Pu at 2.10 Å and 5 Rb (4 at 2.73 to 2.82 and 1 at 3.24 Å)"}, "shortest_distances_of_other_pairs_Å": {"Rb–Rb": 3.57, "Rb–Pu": 3.82}, "lowest_mixture_of_other_formulas": [{"formula": "Rb5PuO6", "space_group": "C2/m", "share_of_atoms": 0.808, "formation_energy_eV_per_atom": -2.052, "structure_is_from": "Alexandria"}, {"formula": "Rb9O2", "space_group": "P2_1/m", "share_of_atoms": 0.106, "formation_energy_eV_per_atom": -0.607, "structure_is_from": "the Materials Project"}, {"formula": "Rb4PuO4", "space_group": "C2/m", "share_of_atoms": 0.086, "formation_energy_eV_per_atom": -2.029, "structure_is_from": "Alexandria"}], "energy_above_that_mixture_meV_per_atom": -12}, "notes_on_the_results": {"notes": ["The lowest orders that were compared lie within 1 meV per magnetic atom of each other, so in this method the crystal would order only below about 10 K, if at all, unless other pairs of spins couple more strongly.", "The relaxed crystal is itself among the listed phases, one built by analogy with a form of Li₆UO₆.", "The magnetic order is undecided, since the lowest states are too close to rank with confidence.", "The band gap is indirect, from the zone-boundary point k = (0, 1, 0.5) to a point near k = (0.33, 0.07, 0.23). Both edges of the gap belong to the majority spin. The least direct gap within one spin lies at a point near k = (0.37, 0.2, 0.18). r²SCAN puts the filled 5f levels of plutonium too high and the empty ones too low, so the real gap may be much wider than r²SCAN's, as it was by 1.5 to 2 eV in our tests of three dioxides. Here k is in the reciprocal axes of the conventional cell.", "In a run with spin–orbit coupling, the spin density nearly cancels within each atom and over the cell, but it doesn't vanish. The magnetic orders were compared without the coupling, which can change which is lowest.", "A run with spin–orbit coupling can settle in several states, so it was started both afresh and from the saved density of a run without the coupling. A further start, from very small moments on Pu, ended 59 meV per Pu atom below the lower of those, which had a gap of 0.67 eV. So that further start gives the values with the coupling. In the state that is given, Pu's spin density nearly cancels within the atom, so its moment may exist only without the coupling. These starts can't rule out a still lower state. Each run that read the density was on the DFT code, and its time includes a repeat of the run that saved it."]}, "run_times": {"relaxation_and_ground_state": ["The learned potential PET-OMat, first guess at the structure, which DFT may not use (13 atoms): 9 s on 4 vCPUs (AMD EPYC).", "r²SCAN single point, 4 runs (13 atoms): from 13 s (80 k-points, light settings) to 41 s (54 k-points, spin-polarised) on 4 vCPUs (Intel Xeon), summing to 2.0 min.", "r²SCAN single point, 11 runs (spin-polarised): from 13 s (13 atoms, 128 k-points, light settings) to 5.1 min (26 atoms, 64 k-points, light settings) on 16 vCPUs, summing to 12 min.", "r²SCAN relaxation (13 atoms, 80 k-points, spin-polarised, 7 steps): 47 s on 16 vCPUs (AMD EPYC).", "r²SCAN single point with band energies, 3 runs (13 atoms, spin-polarised): from 14 s (54 k-points, bands at 16 k-points) to 38 s (160 k-points, bands at 41 k-points) on 16 vCPUs, summing to 70 s.", "r²SCAN+SOC single point with band energies, 2 runs (13 atoms, 54 k-points): 95 s (bands at 16 k-points) and 2.0 min (with a search for the band edges over many further k-points) on 16 vCPUs.", "r²SCAN+SOC single point with band energies, 3 runs (13 atoms, 54 k-points): from 3.5 min (bands at 16 k-points) to 23 min (with a search for the band edges over many further k-points) on 4 vCPUs (Intel Xeon), summing to 36 min.", "Together these used 7.1 vCPU-hours."]}}